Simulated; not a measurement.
{"formula": "InSb", "space_group": "F-43m", "property": "a dopant's or impurity's charge states, levels and formation energy", "of": {"defect": "Nb on In's site"}, "series": ["Guests on In's site in InSb (F-43m)", "Nb on In's site in different crystals"], "results": {"r²SCAN+rVV10": {"method": {"name": "r²SCAN+rVV10 supercell at one k-point, searched from several starting structures in PBEsol, corrected for its size, and set against HSE06's band edges, with the energies of the states that are stable or nearly so from a larger supercell of 128 atoms at four k-points", "program": "VASP 6.6.1 for the supercells and the alignment of the band edges, and our DFT code for the host's permittivities, gap in HSE06 and competing phases, with our own scripts for the search, the relaxations and the size correction", "known_error": "As it's run here, against 33 measured levels of 4d and 5d metals on a site (21 in Si or Ge), this method was 0.18 eV off on average, or 14% of the gap (35% at worst), and mostly too high, where guessing mid-gap is 26% off. Any that it didn't find in the gap (5) count as at its edge. That passed our mark. For impurities of all sorts it missed our pass mark in Ge, since it lacked over a fifth of the levels and it often mistook the change from one guest to another: 29 levels were 24% of the gap off on average, and mostly too high. The tests of the method as it's run here weren't blind: the calculation, and our rules for which values count, were refined after results on those cases had been seen, though nothing was fitted to them. Formation energies were checked only for 8 interstitial 3d metals in Si, and were 0.43 eV (16%) from measured ones on average, and mostly too low.", "formation_energies": "They are VASP's, all lowered by 0.01 eV, which is our DFT code's difference from it on single points at a charge of 0, each with its own elements. That is because VASP's PAW files here are lighter."}, "values": {"host_band_gap_in_HSE06_eV": 0.36, "stable_charges": [1, 0], "transition_levels": [{"charges": "+1/0", "above_valence_band_eV": 0.03, "below_conduction_band_eV": 0.33}], "formation_energy_with_fermi_level_at_valence_band_top_eV": {"+2": 2.37, "+1": 2.2, "0": 2.23, "-1": 3.25}, "formation_energy_with_fermi_level_in_mid_gap_eV": 2.23, "growth_for_these_energies": {"favours_the_defect": "most", "chemical_potentials_from_elements_at_0_K_eV": {"Nb": -0.46, "In": -0.12}, "in_equilibrium_with": ["solid NbSb₂ from the Materials Project", "solid Nb₅Sb₄ from the Materials Project"]}, "unpaired_electrons": {"+1": 1, "0": 2}}, "bader_charges": {"method": "Bader's partition of r²SCAN+rVV10's density in our DFT code, on VASP's structures and spins, in units of e. They are usually much smaller than formal charges.", "by_the_cell's_charge": {"+1": {"guest": 1.08, "atom_that_it_replaces": 0.53, "nearest_neighbours": [{"element": "Sb", "count": 4, "mean_charge": -0.64, "in_the_perfect_crystal": -0.53}]}, "0": {"guest": 1.0, "atom_that_it_replaces": 0.53, "nearest_neighbours": [{"element": "Sb", "count": 4, "mean_charge": -0.65, "in_the_perfect_crystal": -0.53}]}}}, "second_code": {"method": "Our DFT code repeated the stable states in r²SCAN+rVV10 as single points on VASP's structures and spins, with its own PAW files and its own energies of the elements. It then searched each for a lower electronic state, with the spin free and the atoms held. The structures, the band edges, any change in a larger supercell and any hydrogen-like estimate are taken from the first calculation, so those aren't checked.", "levels_above_valence_band": {"(+1/0)": {"VASP_eV": 0.03, "dft_eV": 0.03, "difference_as_percent_of_the_gap": 0.8}}, "formation_energy_from_the_elements_in_mid_gap": {"VASP_eV": 1.91, "dft_eV": 1.9, "difference_as_percent": -0.5}, "search_by_charge": {"+1": "It found no state more than 0.05 eV lower.", "0": "It found no state more than 0.05 eV lower."}}}, "HSE06": {"method": {"name": "HSE06 supercell at one k-point, with the atoms relaxed from where r²SCAN+rVV10 left them after a search in PBEsol, and corrected for its size, with r²SCAN+rVV10's changes of energy in a larger supercell of 128 atoms at four k-points", "program": "Our DFT code, after the semilocal runs in VASP 6.6.1, with our own scripts for the search, the relaxations and the size correction", "known_error": "As it's run here, against 33 measured levels of 4d and 5d metals on a site (21 in Si or Ge), this method was 0.12 eV off on average, or 10% of the gap (32% at worst), and mostly too high, where guessing mid-gap is 26% off. Any that it didn't find in the gap (6) count as at its edge. That passed our mark. For impurities of all sorts it missed our pass mark in Ge, since it lacked over a fifth of the levels and it often mistook the change from one guest to another: 30 levels were 24% of the gap off on average, and mostly too high. The tests of the method as it's run here weren't blind: the calculation, and our rules for which values count, were refined after results on those cases had been seen, though nothing was fitted to them."}, "values": {"host_band_gap_eV": 0.36, "stable_charges": [0], "transition_levels": []}}, "DD-RSH-CAM": {"method": {"name": "DD-RSH-CAM supercell at one k-point, with the atoms relaxed from where r²SCAN+rVV10 left them after a search in PBEsol, and corrected for its size, with r²SCAN+rVV10's changes of energy in a larger supercell of 128 atoms at four k-points", "program": "Our DFT code, after the semilocal runs in VASP 6.6.1, with our own scripts for the search, the relaxations and the size correction", "known_error": "As it's run here, against 31 measured levels of 4d and 5d metals on a site (21 in Si or Ge), this method was 0.17 eV off on average, or 13% of the gap (32% at worst), and mostly too high, where guessing mid-gap is 25% off. Any that it didn't find in the gap (6) count as at its edge. That passed our mark. It gave no value for 2 more. For impurities of all sorts it missed our pass mark in Ge, since it lacked over a fifth of the levels and it often mistook the change from one guest to another: 30 levels were 23% of the gap off on average, and mostly too high. The tests of the method as it's run here weren't blind: the calculation, and our rules for which values count, were refined after results on those cases had been seen, though nothing was fitted to them."}, "values": {"host_band_gap_eV": 0.44, "stable_charges": [0], "transition_levels": []}}}, "agreement": "The functionals r²SCAN+rVV10, HSE06 and DD-RSH-CAM disagree on whether this defect can turn positive (a donor level): in r²SCAN+rVV10 it is stable at a charge of +1 and 0; in HSE06 and DD-RSH-CAM at 0. A level counts here however deep it is, and needn't dope the crystal. No level has a value in two of them. These results aren't independent: the hybrids start from r²SCAN+rVV10's structures and spins, or from each other's, and try no other charge, and r²SCAN+rVV10 takes HSE06's band edges.", "formation_energy_from_the_elements_in_mid_gap": {"about": "The guest comes from its element at 0 K, and any atom that it replaces returns to its own, so no compound limits their chemical potentials. The Fermi level is in the middle of HSE06's gap, and each method has its own lowest charge there. The elements have r²SCAN's structures and magnetic orders in each method, but for weak moments and moves worth under 0.05 eV, and any change that r²SCAN found in a larger supercell is added in each. Unless it's noted otherwise, the r²SCAN and rev-vdW-DF2 values are VASP's, shifted by our DFT code's difference from it on single points in r²SCAN. The HSE06 value comes from the same code and supercells as its levels, with no dispersion forces. The rev-vdW-DF2 value comes from single points in VASP on r²SCAN's structures and spins, at each charge within 0.5 eV of the lowest in r²SCAN. HSE06's and rev-vdW-DF2's formation energies haven't been checked against measurements. The charge in mid-gap is 0 in r²SCAN+rVV10, 0 in HSE06, +1 in rev-vdW-DF2. HSE06's value rests on elemental Nb, and a hybrid is poorly suited to a metal with partly filled d bands.", "r²SCAN+rVV10": {"program": "VASP, shifted towards our DFT code", "charge": 0, "energy_eV": 1.9}, "HSE06": {"program": "our DFT code", "charge": 0, "energy_eV": 1.84, "by_charge_with_fermi_level_at_valence_band_top_eV": {"0": 1.84}}, "rev-vdW-DF2": {"program": "VASP, shifted towards our DFT code", "charge": 1, "energy_eV": 2.04}, "agreement": {"on_the_sign": "they agree", "spread_eV": 0.2, "spread_as_percent_of_the_mean_size": 10}}, "explaining_quantities": {"about": "These are for the first supercell, and the charges that came out stable, except those whose energy is only an estimate. Each functional relaxes from the last one's structure, and stops once it's predicted to gain under 8 meV more (16 in r²SCAN, after its first step), so distances may be a few hundredths of an Å off its own minimum, or still the last one's. One k-point can split bonds that should be equal, by as much as 6% for a soft centre in a narrow gap, and so a splitting of that size doesn't show a real distortion. A guest's move off its site may be false too. Orbitals are Kohn–Sham ones at the supercell's one k-point, which misses the band edges, and count from that functional's own valence-band top with no correction for the cell's charge, so they aren't transition levels. The nearest atoms needn't all be bonded.", "host_band_edges_on_r²SCAN+rVV10's_structure_with_the_mean_potentials_aligned": {"r²SCAN+rVV10": {"valence_band_top_eV": 0.0, "conduction_band_bottom_eV": 0.11}, "HSE06": {"valence_band_top_eV": -0.2, "conduction_band_bottom_eV": 0.16}}, "host_static_permittivity_in_HSE06_principal_values": [16.0, 16.0, 16.0], "r²SCAN+rVV10": {"moments_and_shares": "within VASP's atomic spheres", "nearest_atoms_of_the_replaced_atom_Å": {"Sb": [2.82, 2.82, 2.82, 2.82]}, "by_charge": {"+1": {"nearest_atoms_Å": {"Sb": [2.74, 2.74, 2.75, 2.75]}, "guest_off_its_site_Å": 0.11, "largest_move_of_a_host_atom_Å": 0.17, "the_cell's_moment_μB": 1, "moment_on_the_guest_μB": 0.83, "highest_filled_orbital": {"eV": -0.23, "percent_on_the_guest": 4}, "lowest_empty_orbital": {"eV": 0.04, "percent_on_the_guest": 65}}, "0": {"nearest_atoms_Å": {"Sb": [2.76, 2.76, 2.77, 2.77]}, "guest_off_its_site_Å": 0.09, "largest_move_of_a_host_atom_Å": 0.12, "the_cell's_moment_μB": 2, "moment_on_the_guest_μB": 1.38, "highest_filled_orbital": {"eV": -0.16, "percent_on_the_guest": 41}, "lowest_empty_orbital": {"eV": 0.84, "percent_on_the_guest": 40}}}}, "HSE06": {"moments_and_shares": "Hirshfeld's and Voronoi's, in our DFT code", "nearest_atoms_of_the_replaced_atom_Å": {"Sb": [2.82, 2.82, 2.82, 2.82]}, "by_charge": {"0": {"no_atom_moved_in_this_functional": true, "nearest_atoms_Å": {"Sb": [2.76, 2.76, 2.77, 2.77]}, "guest_off_its_site_Å": 0.09, "largest_move_of_a_host_atom_Å": 0.12, "the_cell's_moment_μB": 2, "moment_on_the_guest_μB": 1.7, "highest_filled_orbital": {"eV": -0.25, "percent_on_the_guest": 2}, "lowest_empty_orbital": {"eV": 1.2, "percent_on_the_guest": 33}}}}, "DD-RSH-CAM": {"moments_and_shares": "Hirshfeld's and Voronoi's, in our DFT code", "nearest_atoms_of_the_replaced_atom_Å": {"Sb": [2.82, 2.82, 2.82, 2.82]}, "by_charge": {"0": {"no_atom_moved_in_this_functional": true, "nearest_atoms_Å": {"Sb": [2.76, 2.76, 2.77, 2.77]}, "guest_off_its_site_Å": 0.09, "largest_move_of_a_host_atom_Å": 0.12, "the_cell's_moment_μB": 2, "moment_on_the_guest_μB": 1.73, "highest_filled_orbital": {"eV": -0.23, "percent_on_the_guest": 2}, "lowest_empty_orbital": {"eV": 1.21, "percent_on_the_guest": 33}}}}}, "structure": {"host": {"relaxed_in": "r²SCAN+rVV10", "relaxed_by": "our DFT code", "cell": {"a": 6.521}, "sites": [["In", "4a", 0, 0, 0], ["Sb", "4c", 0.25, 0.25, 0.25]], "starting_structure": "a measured one from the Crystallography Open Database"}, "defect_in_r²SCAN+rVV10": {"supercell_vectors_Å": [[9.781, 0.0, -9.781], [0.0, 9.781, -9.781], [9.781, 9.781, 0.0]], "the_16_nearest_atoms_from_the_guest_by_charge_Å": {"+1": [["Sb", 1.55, 1.66, 1.53], ["Sb", -1.53, 1.68, -1.53], ["Sb", -1.63, -1.51, 1.63], ["Sb", 1.67, -1.5, -1.6], ["In", 0.0, -3.15, -3.26], ["In", -3.28, -3.16, -0.01], ["In", 0.05, -3.16, 3.29], ["In", 3.31, -3.16, 0.04], ["In", -3.24, 0.13, -3.25], ["In", 3.27, 0.13, 3.27], ["In", -3.26, 0.15, 3.28], ["In", 3.3, 0.15, -3.26], ["In", -3.24, 3.37, 0.04], ["In", 3.27, 3.37, -0.02], ["In", 0.05, 3.38, -3.26], ["In", -0.01, 3.38, 3.28]], "0": [["Sb", -1.62, -1.53, 1.63], ["Sb", 1.64, -1.53, -1.62], ["Sb", -1.56, 1.68, -1.56], ["Sb", 1.57, 1.67, 1.56], ["In", -3.26, -3.17, 0.01], ["In", 0.02, -3.17, -3.27], ["In", 0.01, -3.17, 3.28], ["In", 3.28, -3.17, 0.02], ["In", -3.24, 0.13, -3.24], ["In", 3.26, 0.13, 3.26], ["In", -3.26, 0.11, 3.27], ["In", 3.27, 0.11, -3.25], ["In", 0.01, 3.35, -3.24], ["In", -3.24, 3.35, 0.02], ["In", 0.01, 3.34, 3.25], ["In", 3.25, 3.34, 0.0]]}}}, "notes": {"on all the methods": ["Charges from +2 to −4 were calculated, in a supercell of 54 atoms whose images lie 13.8 Å apart. There, at one mean-value k-point, away from Γ, VASP relaxed 39 defect structures with PBEsol, and then, with r²SCAN+rVV10, the best at each charge that the defect held. A relaxation stops, often at its first step in the second functional, once it is predicted to gain under 4 meV more in the first or 8 meV in the second (16 after its first step), and that gain is counted. One that runs out of steps may have up to 50 meV left. The size correction (after Kumagai and Oba) uses a static permittivity of 16.0, from our DFT code's perturbation theory with HSE06. That permittivity may not be converged. Of the structures in PBEsol, 12 began from random distortions, at charges of +2, +1 and 0. Where PBEsol left other forms near the best there, the lowest few were relaxed in r²SCAN+rVV10 too. That stage found no clearly lower state that is counted.", "Only the nearest neighbours are listed, so longer bonds may be left out.", "Every value leaves out spin–orbit coupling.", "The host was relaxed with its symmetry kept. On a coarser k-mesh that both codes took, VASP's gap with the supercell's PAW files differs from our DFT code's in HSE06 by +0.021 eV (+5.8%), and in DD-RSH-CAM by +0.098 eV (+22.5%). The conduction-band bottom is set by our DFT code's gap, so depths below it from VASP's cells would change by as much against VASP's own.", "DD-RSH-CAM's share of exact exchange comes from the electronic permittivity in HSE06, since r²SCAN nearly closes the gap, and wasn't made self-consistent. Fitted to the screening in the random-phase approximation on r²SCAN's bands, its inverse range is 1.12 Å⁻¹.", "Spin–orbit coupling closes the host's gap in r²SCAN, or nearly does, and may invert its bands, so that gap's change may understate how far the edges move.", "The search can still miss a lower structure. In 91 settled defects of a random sample, twelve further random starting structures at each charge that they held lowered the least energy at some Fermi level by over 0.1 eV in 11, in r²SCAN's first supercell. The median of those falls was 0.4 eV (17% of the gap), and the largest 1.9 eV. Counting unstable charges too, 27 of 424 states fell by over 0.1 eV. This record's values include no such further random structures.", "To scale any error here, 0.1 eV is 28% of this crystal's gap in HSE06. The tests and other runs of ours that the methods' notes cite mostly used earlier builds of the programs."], "on r²SCAN+rVV10": ["Aligned by the mean electrostatic potential, HSE06's valence-band top lies 0.20 eV below r²SCAN+rVV10's, and its conduction-band bottom 0.05 eV above r²SCAN+rVV10's, whose gap is 0.11 eV with the supercell's settings. Spin–orbit coupling is left out, and may narrow that gap by up to a few tenths of an eV. Unless it is said below, a deep level stays put while those edges move, so its depth changes by that edge's shift.", "With r²SCAN+rVV10, VASP also relaxed the states that are stable or nearly so in a larger supercell, of 128 atoms whose images lie 18.4 Å apart, and corrected them likewise. That changed their energies by −0.03 eV at +2, +0.01 eV at +1 and +0.03 eV at 0. In that cell they and the perfect crystal were last relaxed with four k-points in place of one, which by itself changed their energies by up to 0.03 eV. One more state was run in that cell, but at a charge of +1 in a form that isn't r²SCAN+rVV10's stable one, not every run there finished and came to rest, so its energy is less sure. The results include those changes, while the structures are the first cell's. Any other charge takes the change of the nearest one that was repeated. Counting from the valence-band top, the first cell alone gave (+1/0) at 0.01 eV.", "At a charge of +1, with one unpaired electron and 78% of the atoms' spin on one Nb, it has 4 Sb at 2.75 Å, where In had 4 Sb at 2.82 Å. At a charge of 0, with two unpaired electrons and 81% of the atoms' spin on one Nb, it has 4 Sb at 2.77 Å, where In had 4 Sb at 2.82 Å.", "Where Nb has a partly filled d or f shell, its levels are less sure, since r²SCAN misplaces such a shell. No sure result came of the search for a distortion that traps an electron at a charge of +2, so a lower state at a charge of +1 may have been missed.", "With the Fermi level at the valence-band top, the formation energy is 4.73 eV at a charge of −2, 6.42 eV at −3 and 8.27 eV at −4. By these runs those charges are never stable, and in a larger cell the defect may not keep them.", "At a charge of +2, where it isn't stable, the last carriers may be the band's own, which only so small a cell holds near the defect. The level (+1/0) lies inside r²SCAN's own valence band, and would leave the gap if it moved with that edge to HSE06's. The level (+1/0) lies so near the valence-band top that the charge +1 may not be stable.", "The chemical potentials rest on energies at 0 K in r²SCAN+rVV10, by our DFT code, of the elements, the host and any competing phases, each relaxed within its symmetry and searched for lower magnetic states in small cells. Those phases were picked from lists of known and predicted crystals by earlier calculations and learned potentials' estimates, so one may have been missed. Unmeasured cells that seem to be only the host with a little of the guest weren't counted."], "on HSE06": ["Our DFT code then relaxed the perfect cell and eight of the defect's structures in HSE06, on the same lattice but without dispersion forces. The perfect cell's atoms hardly moved. The valence-band top is the perfect cell's highest level, moved by HSE06's step from its k-point to the true top, and the gap of 0.4 eV is HSE06's by our DFT code. Spin–orbit coupling is left out, and may narrow that gap by up to a few tenths of an eV.", "At each structure's end our DFT code searched for a lower electronic state, with the net spin free. The atoms were held in that search, so it can miss a state that is lower only once they have moved. For the states that count it found none more than 0.03 eV lower.", "With r²SCAN+rVV10, VASP also relaxed the states that are stable or nearly so in a larger supercell, of 128 atoms whose images lie 18.4 Å apart, and corrected them likewise. That changed their energies by −0.03 eV at +2, +0.01 eV at +1 and +0.03 eV at 0. In that cell they and the perfect crystal were last relaxed with four k-points in place of one, which by itself changed their energies by up to 0.03 eV. One more state was run in that cell, but at a charge of +1 in a form that isn't r²SCAN+rVV10's stable one, not every run there finished and came to rest, so its energy is less sure. HSE06 wasn't run in that cell, and its energies at those charges are given the same changes. Any other charge takes the change of the nearest one that was repeated.", "The defect is neutral at every Fermi level, with no level found in the gap. No positive state was found to be stable in the gap (though the crossing (+1/0) lies only 0.11 eV inside the valence band). No negative state was found to be stable in the gap.", "Counting from the valence-band top, the study from r²SCAN+rVV10's energies, in the same gap, has (+1/0) at 0.03 eV.", "At a charge of 0, with two unpaired electrons and 84% of the atoms' spin on one Nb, it has 4 Sb at 2.77 Å, where In had 4 Sb at 2.82 Å.", "The defect's own relaxation in HSE06 gained 0.01 eV at +2, 0.00 eV at +1, 0.00 eV at 0, 0.01 eV at −1, 0.00 eV at −2, 0.01 eV at −3 and 0.01 eV at −4.", "Where Nb has a partly filled d or f shell, its levels are less sure, since its starting structures and spins come from semilocal functionals, and a hybrid too can misplace such a shell. No sure result came of the search for a distortion that traps an electron at a charge of +2, so a lower state at a charge of +1 may have been missed."], "on DD-RSH-CAM": ["Our DFT code then relaxed the perfect cell and eight of the defect's structures in DD-RSH-CAM, on the same lattice but without dispersion forces. The perfect cell's atoms hardly moved. The valence-band top is the perfect cell's highest level, moved by DD-RSH-CAM's step from its k-point to the true top, and the gap of 0.4 eV is DD-RSH-CAM's by our DFT code. Spin–orbit coupling is left out, and may narrow that gap by up to a few tenths of an eV. DD-RSH-CAM's share of exact exchange falls from 100% at short range to 7% at long range, which is the inverse of the crystal's electronic permittivity, and is half way between at 0.4 Å.", "At each structure's end our DFT code searched for a lower electronic state, with the net spin free. The atoms were held in that search, so it can miss a state that is lower only once they have moved. For the states that count it found none more than 0.03 eV lower.", "With r²SCAN+rVV10, VASP also relaxed the states that are stable or nearly so in a larger supercell, of 128 atoms whose images lie 18.4 Å apart, and corrected them likewise. That changed their energies by −0.03 eV at +2, +0.01 eV at +1 and +0.03 eV at 0. In that cell they and the perfect crystal were last relaxed with four k-points in place of one, which by itself changed their energies by up to 0.03 eV. One more state was run in that cell, but at a charge of +1 in a form that isn't r²SCAN+rVV10's stable one, not every run there finished and came to rest, so its energy is less sure. DD-RSH-CAM wasn't run in that cell, and its energies at those charges are given the same changes. Any other charge takes the change of the nearest one that was repeated.", "The defect is neutral at every Fermi level, with no level found in the gap. No positive state was found to be stable in the gap (though the crossing (+1/0) lies only 0.14 eV inside the valence band). No negative state was found to be stable in the gap.", "Counting from the valence-band top, the study from r²SCAN+rVV10's energies, in HSE06's gap of 0.4 eV, has (+1/0) at 0.03 eV. That puts (+1/0) 0.33 eV below HSE06's conduction-band bottom.", "At a charge of 0, with two unpaired electrons and 85% of the atoms' spin on one Nb, it has 4 Sb at 2.77 Å, where In had 4 Sb at 2.82 Å.", "The defect's own relaxation in DD-RSH-CAM gained 0.01 eV at +2, 0.01 eV at +1, 0.00 eV at 0, 0.01 eV at −1, 0.00 eV at −2, 0.00 eV at −3 and 0.01 eV at −4.", "Where Nb has a partly filled d or f shell, its levels are less sure, since its starting structures and spins come from semilocal functionals, and a hybrid too can misplace such a shell. No sure result came of the search for a distortion that traps an electron at a charge of +2, so a lower state at a charge of +1 may have been missed."]}, "run_times": ["HSE06 single point, with a search for lower states, in our DFT code (54 atoms): 195 s on 8 vCPUs (AMD EPYC).", "HSE06 relaxation, with a search for lower states, in our DFT code, 9 runs (54 atoms): 96 to 2,585 s each on 8 vCPUs (AMD EPYC, Intel Xeon).", "HSE06 band edges of the host in our DFT code (2 atoms): 6 s on 16 vCPUs (AMD EPYC).", "DD-RSH-CAM single point, with a search for lower states, in our DFT code (54 atoms): 255 s on 8 vCPUs (AMD EPYC).", "DD-RSH-CAM relaxation, with a search for lower states, in our DFT code, 9 runs (54 atoms): 141 to 3,955 s each on 8 vCPUs (AMD EPYC, Intel Xeon).", "DD-RSH-CAM band edges of the host in our DFT code (2 atoms): 6 s on 16 vCPUs (AMD EPYC).", "HSE06 single point of a reference in our DFT code, 2 runs (1 atoms): 15 to 20 s each on 8 vCPUs (AMD EPYC).", "r²SCAN+rVV10 single point, with a search for lower states, in our DFT code, 3 runs (54 atoms): 46 to 274 s each on 8 vCPUs (AMD EPYC, Intel Xeon).", "r²SCAN+rVV10 single point of a reference in our DFT code, 2 runs (1 atoms): 3 to 4 s each on 8 vCPUs (AMD EPYC)."]}